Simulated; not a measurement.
{"material": "ZrP2", "space_group": "Pnma (62)", "method": "Plane-wave PAW DFT in our DFT code, on a perfect, fully ordered crystal, which may really be disordered, or stable only at another pressure or temperature. The main method, r²SCAN, relaxed it at 0 K within its space group, and searched its primitive cell for a lower electronic or magnetic state. Its Fermi surface is in r²SCAN, PBEsol, LAK (the meta-GGA of Lebeda, Aschebrock and Kümmel), HSE06 and r²SCAN with spin–orbit coupling, all from that structure and any moments, with no further search. Spin–orbit coupling is left out unless it's named. The interpolated bands were cut into sheets at a row of energies, for a thermal mean at 295 K, and Chambers's formula was summed over the electrons' semiclassical orbits on them, without magnetic breakdown. Except in any section on phonons, the scattering isn't calculated. Every state is assumed to have either the same mean free path λ or the same relaxation time, whose size then cancels from the weak-field Hall coefficient. In r²SCAN with spin–orbit coupling the sheets are the program's coarser ones, since the run with the usual ones failed. The Hall tensors for assumed scattering in r²SCAN with spin–orbit coupling, at 295 K, and any bands' parts of them, come instead from further runs, in which our own code summed the weak-field limit of Chambers's formula over the sheets' triangles, with no orbits. Those sheets were cut at the usual accuracy, though in r²SCAN with spin–orbit coupling without the program's optional refinement.", "definitions": "The Hall tensor R is that of E = (R B) × J, and is negative for electrons. Its mean is a third of its trace. The Hall density is 1/|eR|, from that mean, and counts the carriers only for a single round pocket. ρλ is the resistivity times an equal path, and its mean is that of the mean conductivity. The Hall mobility is the size of the mean R over the mean resistivity, so in an anisotropic metal it mixes directions. It's left out where the anisotropy is extreme, or puts it above the mobility for every choice of axes. The ballistic conductance is per area of the named plane. x lies along a, y in the plane of a and b, and z at right angles to both.", "tests": "Our tests, as shares of a Hall tensor's largest component (or of 0.5e-10 m³/C, if that is more), for assumed scattering: in the main method, finer meshes and sheets moved about 4,000 metals' tensors at 0 K by a median 0.3%, about one in 100 by over 10%, and the worst by 56%. Our own sum over the triangles stands in for the orbits where the usual sheets failed, where ρλ differs over tenfold between directions, or where the tensors at 0 and 295 K lie very far apart. In PBEsol, VASP with BoltzTraP2 repeated 131 cells of up to 8 atoms within a median 2.5% for equal paths and 5% for equal times, though a tenth were over about 20% off, and the worst 73%. The finer settings moved the mean transverse magnetoresistance at 100 T nm by a median 0.3% of itself and up to 20%, where it's over 0.001%. HSE06's k-mesh is twice as coarse as the others', and neither it nor the phonons' meshes were tested.", "lab_check": "Our Hall coefficients missed their lab check, which was fixed beforehand for equal paths. In 15 nonmagnetic compounds at room temperature, two of them silicides and none an aluminide, the main method's differed from the measured ones by a median 59%, with one sign wrong, and 5 of 14 elements' signs were wrong too. For equal times the compounds' differed by 57%, with no sign wrong. With the phonons' own scattering they differed by 39%, with no sign wrong, in the 14 that gave a value. Most of the measurements are of films or were read off figures, and three doubtful ones were left out. Other studies of three of our worst misses, which we looked for only afterwards, differ from those used by up to tenfold and lie nearer to ours, so these figures may overstate our errors up to twofold.", "series": ["The P–Zr system: Hall coefficients", "Crystals in Pnma with 4+4 P and 4 X in the primitive cell: Hall coefficients"], "doubts": ["Some of these results are doubtful; see the notes after them."], "with_the_phonons'_scattering": "Its phonons weren't calculated, so its stability is unchecked too.", "Hall_coefficient_at_295_K_for_assumed_scattering_1e-10_m3_C": {"r²SCAN": {"equal_mean_free_paths": {"field along a": 22.1, "field along b": -42.4, "field along c": -1.29, "mean": -7.21}, "equal_relaxation_times": {"field along a": 25.3, "field along b": -26.8, "field along c": 5.27, "mean": 1.24}}, "PBEsol": {"equal_mean_free_paths": {"field along a": 22.8, "field along b": -45.6, "field along c": -2.52, "mean": -8.45}, "equal_relaxation_times": {"field along a": 22.7, "field along b": -35.1, "field along c": 0.328, "mean": -4.0}}, "LAK": {"equal_mean_free_paths": {"field along a": 24.4, "field along b": -35.2, "field along c": 2.35, "mean": -2.82}, "equal_relaxation_times": {"field along a": 27.7, "field along b": -20.0, "field along c": 8.41, "mean": 5.38}}, "HSE06": {"equal_mean_free_paths": {"field along a": 31.4, "field along b": -38.0, "field along c": 3.61, "mean": -0.981}, "equal_relaxation_times": {"field along a": 35.7, "field along b": -22.9, "field along c": 11.2, "mean": 7.99}}, "r²SCAN with spin–orbit coupling": {"equal_mean_free_paths": {"field along a": 22.0, "field along b": -42.8, "field along c": -0.899, "mean": -7.22}, "equal_relaxation_times": {"field along a": 25.2, "field along b": -27.0, "field along c": 5.02, "mean": 1.07}}}, "its_mean_for_equal_paths": {"sign": "All 5 methods with a value have it negative, though they share that assumption.", "range_across_methods_1e-10_m3_C": 7.47, "as_percent_of_their_mean_size": 140.0, "equal_times_give_the_opposite_sign_in": ["r²SCAN", "LAK", "HSE06", "r²SCAN with spin–orbit coupling"]}, "from_that_mean": {"PBEsol": {"sign": "as of electrons", "Hall_density_1e22_per_cm3": 0.739, "Hall_density_per_atom": 0.124, "Hall_mobility_for_each_nm_of_path_cm2_V_s": 1.54}}, "by_band_in_r²SCAN_for_equal_paths": {"about": "The bands near the Fermi level, upwards in energy, but for those with next to no part. Two that a screw axis sticks together on a face of the zone count as one.", "bands": [{"percent_of_the_conductivity": 49.1, "part_of_the_mean_Hall_coefficient_1e-10_m3_C": 19.4}, {"percent_of_the_conductivity": 50.9, "part_of_the_mean_Hall_coefficient_1e-10_m3_C": -26.7}]}, "magnetoresistance": {"about": "The rise of the resistivity in a field, in % and to no finer than 0.001, for equal paths. It depends only on the field times the path. A mean is over fields and currents along x, y and z. These values have no lab check.", "transverse_mean": {"r²SCAN": {"100 T nm": 2.5, "1000 T nm": 86.0}, "PBEsol": {"100 T nm": 2.4, "1000 T nm": 92.0}, "LAK": {"100 T nm": 2.5, "1000 T nm": 77.0}, "HSE06": {"100 T nm": 2.1, "1000 T nm": 82.0}, "r²SCAN with spin–orbit coupling": {"100 T nm": 2.6, "1000 T nm": 84.0}}, "longitudinal_mean": {"r²SCAN": {"100 T nm": 0.85, "1000 T nm": 21.0}, "PBEsol": {"100 T nm": 0.91, "1000 T nm": 25.0}, "LAK": {"100 T nm": 0.89, "1000 T nm": 20.0}, "HSE06": {"100 T nm": 0.86, "1000 T nm": 22.0}, "r²SCAN with spin–orbit coupling": {"100 T nm": 0.8, "1000 T nm": 19.0}}, "in_r²SCAN_at_100_T_nm": {"field along x": {"current along x": 0.47, "current along y": 1.4, "current along z": 0.93}, "field along y": {"current along x": 1.2, "current along y": 0.66, "current along z": 3.9}, "field along z": {"current along x": 2.2, "current along y": 5.1, "current along z": 1.4}}}, "Fermi_surface": {"r²SCAN": {"rho_lambda_1e-16_ohm_m2": {"along a": 39.0, "along b": 50.2, "along c": 96.0, "mean": 53.6}, "mean_speed_1e5_m_s": 5.5, "ballistic_conductance_1e15_S_m2": {"(001)": 0.0874, "(100)": 0.171, "(010)": 0.141, "(110)": 0.152, "(101)": 0.151, "(011)": 0.138, "(111)": 0.148}}, "PBEsol": {"rho_lambda_1e-16_ohm_m2": {"along a": 38.5, "along b": 55.1, "along c": 96.1, "mean": 55.0}, "mean_speed_1e5_m_s": 5.48, "ballistic_conductance_1e15_S_m2": {"(001)": 0.088, "(100)": 0.17, "(010)": 0.132, "(110)": 0.145, "(101)": 0.151, "(011)": 0.13, "(111)": 0.141}}, "LAK": {"rho_lambda_1e-16_ohm_m2": {"along a": 38.3, "along b": 48.0, "along c": 96.8, "mean": 52.4}, "mean_speed_1e5_m_s": 5.34, "ballistic_conductance_1e15_S_m2": {"(001)": 0.0866, "(100)": 0.174, "(010)": 0.144, "(110)": 0.157, "(101)": 0.153, "(011)": 0.142, "(111)": 0.153}}, "HSE06": {"rho_lambda_1e-16_ohm_m2": {"along a": 39.3, "along b": 54.4, "along c": 107.0, "mean": 56.5}, "mean_speed_1e5_m_s": 5.96, "ballistic_conductance_1e15_S_m2": {"(001)": 0.0797, "(100)": 0.166, "(010)": 0.13, "(110)": 0.144, "(101)": 0.145, "(011)": 0.128, "(111)": 0.14}}, "r²SCAN with spin–orbit coupling": {"rho_lambda_1e-16_ohm_m2": {"along a": 39.0, "along b": 50.4, "along c": 96.4, "mean": 53.7}, "mean_speed_1e5_m_s": 5.47, "ballistic_conductance_1e15_S_m2": {"(001)": 0.0871, "(100)": 0.171, "(010)": 0.14, "(110)": 0.151, "(101)": 0.151, "(011)": 0.137, "(111)": 0.147}}}, "at_0_K": {"Hall_coefficient_1e-10_m3_C": {"r²SCAN": {"equal_mean_free_paths": {"field along a": 24.3, "field along b": -44.4, "field along c": 4.14, "mean": -5.33}, "equal_relaxation_times": {"field along a": 27.5, "field along b": -27.1, "field along c": 7.49, "mean": 2.63}}, "PBEsol": {"equal_mean_free_paths": {"field along a": 24.9, "field along b": -47.2, "field along c": -1.16, "mean": -7.82}, "equal_relaxation_times": {"field along a": 24.4, "field along b": -35.6, "field along c": 0.889, "mean": -3.44}}, "LAK": {"equal_mean_free_paths": {"field along a": 28.2, "field along b": -35.7, "field along c": 2.94, "mean": -1.53}, "equal_relaxation_times": {"field along a": 30.1, "field along b": -20.1, "field along c": 10.7, "mean": 6.88}}, "HSE06": {"equal_mean_free_paths": {"field along a": 34.3, "field along b": -37.9, "field along c": -1.17, "mean": -1.58}, "equal_relaxation_times": {"field along a": 36.2, "field along b": -22.8, "field along c": 11.0, "mean": 8.14}}, "r²SCAN with spin–orbit coupling": {"equal_mean_free_paths": {"field along a": 24.4, "field along b": -44.7, "field along c": 4.37, "mean": -5.3}, "equal_relaxation_times": {"field along a": 26.9, "field along b": -27.4, "field along c": 6.86, "mean": 2.14}}}, "largest_change_of_a_component_with_finer_meshes_and_sheets_in_r²SCAN": {"equal_mean_free_paths": {"1e-10_m3_C": 0.058, "percent_of_the_largest_component": 0.1}, "equal_relaxation_times": {"1e-10_m3_C": 0.069, "percent_of_the_largest_component": 0.3}}}, "copper_calculated_likewise": {"Hall_coefficient_at_295_K_1e-10_m3_C": {"with_the_phonons'_scattering": {"r²SCAN": -0.399, "PBEsol": -0.389, "RPBE": -0.477}, "equal_mean_free_paths": {"r²SCAN": -0.357, "PBEsol": -0.358, "LAK": -0.35, "HSE06": -0.375}, "equal_relaxation_times": {"r²SCAN": -0.452, "PBEsol": -0.453, "LAK": -0.444, "HSE06": -0.472}}, "transverse_magnetoresistance_at_100_T_nm_percent": {"r²SCAN": 0.027, "PBEsol": 0.027, "LAK": 0.027, "HSE06": 0.028}}, "structure_in_r²SCAN": {"conventional_cell": {"lengths_A": [6.5167, 3.5284, 8.7925], "angles_deg": [90.0, 90.0, 90.0]}, "primitive_vectors_A": [[6.5167, 0.0, 0.0], [0.0, 3.5284, 0.0], [0.0, 0.0, 8.7925]], "fractional_sites": [["Zr", 0.2186, 0.25, 0.1623], ["Zr", 0.2814, 0.75, 0.6623], ["Zr", 0.7814, 0.75, 0.8377], ["Zr", 0.7186, 0.25, 0.3377], ["P", 0.0969, 0.25, 0.8545], ["P", 0.4031, 0.75, 0.3545], ["P", 0.9031, 0.75, 0.1455], ["P", 0.5969, 0.25, 0.6455], ["P", 0.1079, 0.25, 0.4606], ["P", 0.3921, 0.75, 0.9606], ["P", 0.8921, 0.75, 0.5394], ["P", 0.6079, 0.25, 0.0394]]}, "notes_on_the_results": {"doubts": ["The mean Hall coefficient's sign depends on the scattering: r²SCAN's for equal paths is the opposite of that for equal times, and so may be wrong.", "In r²SCAN its bands' parts of the mean Hall coefficient for equal paths nearly cancel, so unequal scattering could change even its sign.", "In r²SCAN its ρλ differs 2.5-fold between directions, so a polycrystal's Hall coefficient can lie far from this mean."]}, "run_times": ["r²SCAN relaxation of the crystal, with a search for lower electronic states, in our DFT code (12 atoms): 221 s on 32 vCPUs (AMD EPYC 9755).", "r²SCAN Fermi sheets at 295 K, with their orbits in a magnetic field, in our DFT code (12 atoms): 241 s on 16 vCPUs (AMD EPYC).", "r²SCAN Fermi sheets at 0 K, with their orbits in a magnetic field, in our DFT code, 2 runs (12 atoms): 17 to 91 s each on 16 vCPUs (AMD EPYC, Intel Xeon).", "PBEsol Fermi sheets at 295 K, with their orbits in a magnetic field, in our DFT code (12 atoms): 68 s on 16 vCPUs (AMD EPYC).", "PBEsol Fermi sheets at 0 K, with their orbits in a magnetic field, in our DFT code (12 atoms): 19 s on 16 vCPUs (Intel Xeon).", "LAK Fermi sheets at 295 K, with their orbits in a magnetic field, in our DFT code (12 atoms): 101 s on 16 vCPUs (AMD EPYC).", "LAK Fermi sheets at 0 K, with their orbits in a magnetic field, in our DFT code (12 atoms): 43 s on 16 vCPUs (Intel Xeon).", "HSE06 Fermi sheets at 295 K, with their orbits in a magnetic field, in our DFT code (12 atoms): 160 s on 16 vCPUs (AMD EPYC 9755).", "HSE06 Fermi sheets at 0 K, with their orbits in a magnetic field, in our DFT code (12 atoms): 186 s on 16 vCPUs (Intel Xeon).", "r²SCAN with spin–orbit coupling Fermi sheets at 295 K, with their orbits in a magnetic field, in our DFT code, in which at least one calculation stopped for want of memory: 762 s on 16 vCPUs (Intel Xeon).", "r²SCAN with spin–orbit coupling Fermi sheets at 295 K, with their orbits in a magnetic field, in our DFT code (12 atoms): 64 s on 16 vCPUs (AMD EPYC).", "r²SCAN with spin–orbit coupling Fermi sheets at 0 K, with their orbits in a magnetic field, in our DFT code (12 atoms): 143 s on 16 vCPUs (AMD EPYC 9755).", "r²SCAN with spin–orbit coupling Fermi sheets at 295 K, for the sum over their triangles, in our DFT code (12 atoms): 149 s on 16 vCPUs (Intel Xeon)."]}